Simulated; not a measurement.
{"formula": "HgCdSe2", "space_group": "Cm", "property": "Bader charges", "method": {"name": "r²SCAN+rVV10, with Bader's analysis of the density", "program": "our DFT code", "known_error": "In our tests on over 100 crystals, our DFT code's and VASP's mean charges of an element differed by 0.01 e in the median, and by about 0.3 e at most, in perchlorates, where our DFT code's match a calculation with all the electrons."}, "notes": ["Sites are numbered by element in the order of the structure's list, and are given only where an element's atoms differ by 0.05 e or more.", "A Bader charge is not an oxidation state: in a salt it's usually smaller, and in an alloy it also counts how the atoms share the space.", "Our own script averages the atoms' charges, and gives any maximum of the density on a bond between two like atoms of a non-metal or metalloid to those atoms.", "The values leave out spin–orbit coupling.", "The remaining notes are on the crystal's structure and ground state.", "The ground state's two gaps alone don't show whether spin–orbit coupling has inverted the bands."], "caution": "The crystal's structure or ground state is in some doubt; see the notes after the results.", "structure": {"cell": {"a": 16.008, "b": 4.331, "c": 7.487, "beta": 117.76}, "sites": [["Hg", "2a", 0, 0, 0], ["Hg", "2a", 0.249, 0, 0.5837], ["Cd", "2a", 0.4988, 0, 0.4993], ["Cd", "2a", 0.7498, 0, 0.0858], ["Se", "2a", 0.0607, 0, 0.3967], ["Se", "2a", 0.312, 0, 0.3114], ["Se", "2a", 0.563, 0, 0.8946], ["Se", "2a", 0.8118, 0, 0.8143]], "relaxed_in": "r²SCAN+rVV10", "starting_structure": "a calculated one from the Alexandria database"}, "values": {"mean_charges_e": {"Hg": 0.44, "Cd": 0.81, "Se": -0.63}, "charges_of_unlike_sites_e": {"Se1": -0.63, "Se2": -0.72, "Se3": -0.63, "Se4": -0.54}, "mean_basin_volumes_Å3": {"Hg": 27.1, "Cd": 22.2, "Se": 32.7}}, "ground_state": {"method": "r²SCAN+rVV10", "program": "our DFT code", "energy_above_hull_meV_per_atom": 19, "magnetic_order": "none"}, "notes_on_the_results": {"notes": ["The remaining notes are on the crystal's structure and ground state.", "In r²SCAN+rVV10, a gap as narrow as this crystal's is often half the real one, or less."]}, "run_times": {"this_property": ["Our DFT code, r²SCAN+rVV10 single point with Bader charges (8 atoms, 200 k-points): 48 s on 4 vCPUs (AMD EPYC)."]}}